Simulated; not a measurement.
{"formula": "Ba3YInS6", "space_group": "R-3c", "property": "Seebeck coefficient against doping and temperature", "of": {"carriers": "electrons"}, "method": {"name": "Boltzmann equation at a constant relaxation time, on HSE06's bands with spin–orbit coupling, as our own script fitted them to its levels and r²SCAN's", "program": "The DFT code and BoltzTraP2 26.3.1", "known_error": "In our only tests with gaps over 1 eV in r²SCAN, on three oxides and TiCoSb, whose gaps reach 2.2 eV, it fell short of all 14 measured coefficients, typically by a third. Our checks add no k-points between the lines that a note describes, so a value can occasionally be off by several times what they show, above all where many bands cross near an edge, as in a supercell."}, "notes": ["Each mass is that of one parabolic band with as many electrons and the same conductivity or Seebeck coefficient.", "The values without an axis are for grains of all orientations side by side.", "While one sign of carrier conducts, the coefficient depends on how the relaxation time changes with energy, and not on its length. The second set of values has scattering in proportion to the density of states, which in doped crystals missed measurements by more, nearly always falling short, and sometimes had the wrong sign.", "Doping only moves the Fermi level in the static crystal's bands, which is crude at 10²¹ per cm³. Phonon drag and polarons are left out, and whether the crystal can be so doped or so heated isn't calculated.", "The remaining notes are on the crystal's structure and ground state.", "The gap in r²SCAN+rVV10 is typically 20 to 30% too narrow, by our tests."], "structure": {"cell": {"a": 12.099, "c": 13.781}, "sites": [["Ba", "18e", 0.3812, 0, 0.25], ["Y", "6a", 0, 0, 0.25], ["In", "6b", 0, 0, 0], ["S", "36f", 0.0277, 0.1836, 0.3826]], "relaxed_in": "r²SCAN+rVV10", "starting_structure": "a guess, made by putting other elements into another crystal's structure, and relaxing or resizing it with learned potentials"}, "values": {"net_doping_per_cm3": [1e+18, 1e+19, 1e+20, 1e+21], "seebeck_coefficient_microvolt_per_K": {"300 K": [-428, -239, -114, -72], "600 K": [-599, -405, -236, -118], "900 K": [-700, -503, -313, -151]}, "seebeck_coefficient_with_scattering_by_density_of_states_microvolt_per_K": {"300 K": [-356, -167, -19, 13], "600 K": [-475, -279, -99, 16], "900 K": [-565, -368, -176, -22]}, "seebeck_coefficient_by_axis_microvolt_per_K": {"a": {"300 K": [-412, -222, -84, -54], "600 K": [-561, -366, -198, -115], "900 K": [-676, -479, -293, -155]}, "c": {"300 K": [-439, -252, -131, -76], "600 K": [-620, -425, -253, -119], "900 K": [-710, -512, -321, -150]}}, "conductivity_over_relaxation_time_1e18_per_ohm_m_s": {"300 K": [0.047, 0.45, 3.5, 19], "600 K": [0.028, 0.28, 2.4, 15], "900 K": [0.017, 0.17, 1.6, 12]}, "conductivity_over_relaxation_time_by_axis_1e18_per_ohm_m_s": {"a": {"300 K": [0.03, 0.29, 1.8, 5.5], "600 K": [0.014, 0.14, 1.1, 5.1], "900 K": [0.0076, 0.075, 0.69, 4.5]}, "c": {"300 K": [0.08, 0.78, 6.7, 45], "600 K": [0.056, 0.55, 5.0, 35], "900 K": [0.037, 0.37, 3.5, 27]}}, "fermi_level_above_the_conduction_band_bottom_eV": {"300 K": [-0.06, 0.0, 0.1, 0.23], "600 K": [-0.21, -0.09, 0.04, 0.2], "900 K": [-0.41, -0.23, -0.05, 0.15]}, "conductivity_mass_in_electron_masses": {"300 K": [0.6, 0.62, 0.81, 1.5], "600 K": [1.0, 1.0, 1.2, 1.9], "900 K": [1.6, 1.6, 1.7, 2.4]}, "seebeck_mass_in_electron_masses": {"300 K": [0.6, 0.62, 0.91, 2.5], "600 K": [1.1, 1.2, 1.4, 2.2], "900 K": [1.7, 1.7, 1.7, 2.1]}, "highest_power_factor_over_relaxation_time_1e10_W_per_m_K2_s": {"300 K": 10, "600 K": 22, "900 K": 28}, "doping_at_that_power_factor_per_cm3": {"300 K": 7e+20, "600 K": 7e+20, "900 K": 8e+20}, "seebeck_coefficient_at_that_power_factor_microvolt_per_K": {"300 K": -87, "600 K": -134, "900 K": -166}, "with_a_coefficient_of_at_least_100_microvolt_per_K": {"highest_power_factor_over_relaxation_time_1e10_W_per_m_K2_s": {"300 K": 9.1}, "doping_at_that_power_factor_per_cm3": {"300 K": 4e+20}, "seebeck_coefficient_at_that_power_factor_microvolt_per_K": {"300 K": -100}}, "gap_of_these_bands_eV": 3.46}, "ground_state": {"method": "r²SCAN+rVV10", "program": "dft", "energy_above_hull_meV_per_atom": 0, "magnetic_order": "none"}, "notes_on_the_results": {"notes": ["The bands are r²SCAN's, corrected by a fit to HSE06's own levels at 34 k-points. Near the edges the fit misses a point that is left out of it by about 4 meV, on average.", "The bands have a gap of 3.46 eV, against a gap of 2.94 eV in r²SCAN with spin–orbit coupling.", "Within 0.3 eV of their bottom, the conduction bands have minima at Γ (one valley), at the zone-boundary point k = (0.5, 0.5, 0) (3 valleys, 0.17 eV higher) and at a point near k = (0.04, 0, 0.85) (2 valleys, 0.27 eV higher). Here k is in the reciprocal axes of the conventional cell. Valleys with a barrier of under 15 meV between them count as one. Where two bands cross, the interpolation can make the crossing look like a valley.", "The sums count the calculated bands' states within 1.2 eV of the band edges, with BoltzTraP2's limit on the Fermi function's argument (fd._FD_XMAX) set to 60. For the second set, our script finds the mean squared velocity at each energy in bins of 0.005 meV, on up to eight randomly shifted k-meshes.", "BoltzTraP2 interpolated the bands from 581 k-points that symmetry leaves distinct, and misses further points near the edges by about 2 meV. The crystal's lattice planes lie up to 8.3 Å apart, so each k-point near a band edge was put on a line of 16 across the zone, at right angles to those planes. As a check, the sums were repeated with lines of half as many, with other random shifts. That changes the given tables of Seebeck coefficients and conductivities by 2% or less, with a coefficient's size taken as at least 86 μV/K and at most 500.", "The highest power factor is sought among the dopings of 10¹⁷ to 10²¹ per cm³ that give the coefficient the carriers' own sign, and leave the Fermi level within 0.5 eV of the gap. At 300 K its coefficient is under 100 μV/K in size, so the carriers' own conduction of heat would leave a poor thermoelectric."]}, "run_times": {"this_property": ["r²SCAN single point, 2 runs (22 atoms): 16 s (3×3×3 k-mesh) and 26 s (80 k-points) on 4 vCPUs (AMD EPYC).", "r²SCAN single point with band energies (22 atoms, 3×3×3 k-mesh, bands at 27 k-points): 17 s on 16 vCPUs (AMD EPYC).", "r²SCAN single point with band energies (22 atoms, 3×3×3 k-mesh, bands at 9 k-points): 17 s on 4 vCPUs (AMD EPYC).", "r²SCAN+SOC single point with band energies, 5 runs (22 atoms, 3×3×3 k-mesh): from 16 s (bands at 3 k-points) to 88 s (bands at 61 k-points) on 16 vCPUs (Intel Xeon), summing to 2.8 min.", "Gaussian-process model of a hybrid's correction to the bands, 3 runs: 1 to 2 s each on 4 vCPUs (AMD EPYC), summing to 5 s.", "HSE06+SOC single point with band energies, 3 runs (22 atoms, 2×2×2 k-mesh, light settings): from 2.5 min to 3.8 min (both of those: bands at 9 k-points) on 32 vCPUs (Intel Xeon), summing to 10 min.", "r²SCAN+SOC single point with band energies, 7 runs (22 atoms, 3×3×3 k-mesh): from 86 s (bands at 77 k-points) to 5.2 min (bands at 76 k-points) on 16 vCPUs (Intel Xeon), summing to 23 min.", "BoltzTraP2, band interpolation and Boltzmann transport, 2 runs (22 atoms, 24 bands): 13 s (260 irreducible k-points) and 18 s (581 irreducible k-points) on 4 vCPUs (AMD EPYC).", "BoltzTraP2, band interpolation and search for valleys (22 atoms, 24 bands, 49 irreducible k-points): 2 s on 4 vCPUs (AMD EPYC).", "Together these used 12 vCPU-hours."]}}